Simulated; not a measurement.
{"step": "Al(MeCp)I* → AlI* + (MeCp)*", "abbreviations": {"MeCp": "methylcyclopentadienyl, C6H7"}, "face": "Al₃Sc(111)", "about": "Part of a network of reactions for the thermal atomic layer deposition of Al3Sc on itself. The slab was cut from the crystal at rev-vdW-DF2's lattice (a = 4.094 Å), and is 7.3 Å thick, with its lowest 50% of atoms held and Al and Sc outermost. In rev-vdW-DF2 it had the lowest surface energy of 9 endings of 5 low-index faces that aren't polar, each in its smallest cell, at chemical potentials midway between those of the film's equilibria with its two neighbouring solids. In rev-vdW-DF2's tests of this slab with Cl, CO and an adatom, a finer k-mesh than the energies' moved an energy of adsorption by up to 0.03 eV (2.3%), a wider cell (where the site was the same) by 0.04 eV (2.8%), and more held layers by 0.11 eV (7.6%), where the percentages are of those energies' mean size.", "method": "Plane-wave PAW DFT in our DFT code. rev-vdW-DF2 made the structures and vibrations, from starts that learned potentials proposed, and r²SCAN+rVV10, optB88-vdW and RPBE are single points on those structures. optB88-vdW is close kin to rev-vdW-DF2, so their agreement shows little, and RPBE has no dispersion, so it binds large fragments too weakly. A star marks what is adsorbed. Each fragment is alone in its cell on a clean face, where a film that grows is crowded and rough. Energies are electronic, with no zero-point energy unless they say so. The slab is Al48Sc16, with its lowest 32 atoms held, in a cell of 1.16 nm² by 25 Å, with a dipole correction. Its k-mesh is 2×2 shifted for structures and 3×3 shifted for energies, which are extrapolated from a Gaussian smearing of 0.2 eV. Each energy had a search for lower electronic states. rev-vdW-DF2's also tested for a magnet, and the other methods have spin only where it found one. Wavenumbers are with the slab held still, so by the reduced mass the stretch of a bond to one of its atoms is too low, by up to about half where that atom is much the lighter. Reactants and products are each at their lowest found, and apart, from runs that aren't among those timed here. Atoms count as bonded within 1.22 times the sum of their covalent radii plus 0.1 Å, and hollows of different stacking aren't told apart.", "search": "The learned potential PET-MAD began 32 scans, and refined the lowest, which it also tried at 24 other places. Another learned potential climbed from 32 copies of the lowest tops. DFT tried 4 of the lowest paths, and a lower one may exist. Moves between sites and conformers are taken to be faster than the step. One calculator jumped between all these structures, which is the likely cause of any warning on its trajectory's energy.", "known_errors": ["Against 15 barriers of small molecules on Ru, Rh, Ir and NiAl, derived from measurements (three are those of functionals that match molecular beams, one of them RPBE), the mean absolute error was 0.41 eV (46% of the mean size) in rev-vdW-DF2, 0.50 (55%) in r²SCAN+rVV10, 0.35 (39%) in optB88-vdW and 0.16 (18%) in RPBE. On average rev-vdW-DF2 put the 7 from the gas 0.56 eV (77%) too low, the 5 splittings on the surface 0.29 eV (31%) too low and the 3 recombinations 0.28 eV (22%) too high. In rev-vdW-DF2, 29 differences between them of over 0.2 eV (0.87 on average) were 58% off, and 86% had the right sign. So rev-vdW-DF2 missed our pass mark (0.2 eV and 25%, with differences under 50% off and 85% right in sign). RPBE met it. Trends between faces are barely tested. No measured case had a halogen, a precursor or a large ligand, or was on Mo or a silicide.", "In all 26 whole reactions that were checked against tabulated enthalpies (of metal halides, carbonyls and RuO₄), all four methods put the way from the gaseous precursor to the film too far uphill, by a mean 1.6 to 1.9 eV a molecule (47% to 57% of the mean size). Their spread doesn't show this error, and how it's shared among the steps is unknown.", "A random 162 steps were searched again on PET-MAD alone, about three times as hard and from another seed. In rev-vdW-DF2 its top was over 0.1 eV lower (about 14% of a typical barrier) in 24, and that much higher in 11. Only 10 of the lower ones were converged saddles that lead to the products, and those were at most 0.5 eV lower.", "As a test of the program alone, VASP made r²SCAN+rVV10 single points on the same structures for 1099 steps of smaller fragments without spin. Its barriers differed from our DFT code's by a mean 0.004 eV (0.6% of their mean size), and by at most 0.03."], "outcome": "The top is a saddle that was converged on DFT's forces, with a negative curvature along its mode. DFT relaxations from its two sides gave the structures before and after it. Those could stop at 0.05 eV/Å, so either may be a shelf and no true minimum.", "top_above_the_reactants_eV": {"rev-vdW-DF2": 0.25, "r²SCAN+rVV10": 0.23, "optB88-vdW": 0.2, "RPBE": 0.35, "range": "0.15 eV, 58% of their mean size (0.05 eV without RPBE)"}, "rates": {"about": "By transition-state theory, at kT/h over the highest in free energy of the top and the two sides, with no tunnelling, diffusion or count of equivalent paths. Where two fragments meet, a constant is per site, and is to be multiplied by both coverages. The adsorbate's atoms vibrate harmonically on a rigid slab, with imaginary modes and those under 50 cm⁻¹ raised to that, which understates the entropy of what is loosely bound.", "°C": [200, 300, 400], "forward": {"rev-vdW-DF2_zero_point_change_to_the_top_eV": -0.03, "rev-vdW-DF2_prefactor_over_the_top_at_300_°C_per_s": "7.0e+11", "log10_rate_constant_per_s": {"rev-vdW-DF2": [9.5, 9.9, 10.2], "r²SCAN+rVV10": [9.7, 10.1, 10.4], "optB88-vdW": [10.0, 10.4, 10.6], "RPBE": [8.4, 9.0, 9.5], "range": [1.6, 1.4, 1.1], "range_without_RPBE": [0.5, 0.5, 0.4]}}, "backward": {"rev-vdW-DF2_zero_point_change_to_the_top_eV": -0.04, "rev-vdW-DF2_prefactor_over_the_top_at_300_°C_per_s": "4.5e+12", "log10_rate_constant_per_s": {"rev-vdW-DF2": [5.8, 7.0, 7.9], "r²SCAN+rVV10": [5.2, 6.5, 7.5], "optB88-vdW": [6.4, 7.5, 8.3], "RPBE": [4.6, 6.1, 7.1], "range": [1.8, 1.4, 1.2], "range_without_RPBE": [1.2, 1.0, 0.8]}}}, "in_rev-vdW-DF2": {"apart": {"Al(MeCp)I*": "Al to 2 Al and 1 Sc; I to 1 Al and 1 Sc", "AlI*": "Al to 3 Al", "(MeCp)*": "C to 1 Sc (×5)"}, "along_the_path": {"before": {"eV_against_the_top_on_the_structures_mesh": -0.2, "parting_Al1–C13_Å": 2.11, "bonded": "Al to 3 Al and 1 Sc; C to 1 Sc; I to 1 Sc"}, "top": {"eV_against_the_top_on_the_structures_mesh": 0.0, "parting_Al1–C13_Å": 2.24, "bonded": "Al to 3 Al and 1 Sc; C to 1 Sc (×2); I to 1 Sc"}, "after": {"eV_against_the_top_on_the_structures_mesh": -0.42, "parting_Al1–C13_Å": 3.45, "bonded": "Al to 3 Al and 1 Sc; C to 1 Sc (×5); I to 1 Sc"}}, "at_the_top": {"bonds_to_the_slab_Å": {"Al1–Al(s)": [2.54, 2.66, 2.72], "Al1–Sc(s)": [3.4], "C7–Sc(s)": [2.58], "C9–Sc(s)": [2.54], "I15–Sc(s)": [3.06]}, "own_bonds_Å": {"C2–C6": 1.49, "C6–C7": 1.4, "C7–C9": 1.44, "C9–C11": 1.4, "Al1–C13": 2.24, "C6–C13": 1.45, "C11–C13": 1.45, "Al1–I15": 2.8}, "bader_charge_e": "not given, as its basins were doubtful", "work_function_eV": {"clean": 4.43, "with_it": 4.11}, "d_band_centre_of_the_bonded_atoms_when_clean_eV": 1.95, "largest_move_of_a_slab_atom_Å": 0.67, "wavenumbers_cm-1": "54i 26 44 54 69 88 116 133 143 188 210 226 266 296 331 585 608 619 668 735 792 823 852 916 957 982 1008 1016 1064 1175 1210 1298 1356 1364 1386 1416 1430 1474 2912 2962 3013 3022 3105 3117 3130", "structure_Å": "Al1 0.00 0.00 1.73; C2 2.76 2.00 3.47; H3 3.50 2.79 3.28; H4 3.05 1.11 2.87; H5 2.84 1.71 4.53; C6 1.38 2.46 3.16; C7 0.97 3.77 2.87; H8 1.64 4.63 2.83; C9 -0.46 3.80 2.80; H10 -1.08 4.70 2.69; C11 -0.95 2.51 3.03; H12 -1.99 2.21 3.09; C13 0.19 1.63 3.25; H14 0.13 0.82 3.99; I15 -2.07 -1.35 3.05; Sc(s) 0.29 3.14 0.46; Al(s) 0.35 -1.88 -0.12; Al(s) -1.27 0.82 -0.32; Al(s) 1.83 0.74 -0.14; Sc(s) -2.52 -1.73 0.05"}}, "run_times": ["a search for a fragment's poses with the learned potential PET-MAD (79 atoms): 923 s on 16 vCPUs (AMD EPYC).", "a search for a step's saddles with the learned potential PET-MAD (79 atoms): 1,252 s on 16 vCPUs (AMD EPYC).", "rev-vdW-DF2 search for a saddle and its ends in our DFT code, with the learned potential PET-MAD choosing the steps (79 atoms): 886 s on 16 vCPUs (AMD EPYC).", "rev-vdW-DF2 relaxation of a slab in our DFT code (64 atoms): 17 s on 16 vCPUs (AMD EPYC).", "rev-vdW-DF2 single point on a slab in our DFT code, with a search for lower electronic states, 3 runs (64 to 79 atoms): 14 to 160 s each on 16 vCPUs (AMD EPYC).", "r²SCAN+rVV10 single point on a slab in our DFT code, with a search for lower electronic states, 2 runs (64 to 79 atoms): 59 to 104 s each on 16 vCPUs (AMD EPYC).", "optB88-vdW single point on a slab in our DFT code, with a search for lower electronic states, 2 runs (64 to 79 atoms): 23 to 44 s each on 16 vCPUs (AMD EPYC).", "RPBE single point on a slab in our DFT code, with a search for lower electronic states, 2 runs (64 to 79 atoms): 12 to 30 s each on 16 vCPUs (AMD EPYC).", "searches for saddles and their ends with a learned potential, and not DFT (79 atoms): 32 s on one shared H100.", "rev-vdW-DF2 force constants of an adsorbate by finite differences in our DFT code, 3 runs (79 atoms): 249 to 477 s each on 16 vCPUs (AMD EPYC)."]}